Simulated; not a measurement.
{"formula": "CaTiO3", "space_group": "Cmcm", "property": "vacancy", "of": {"defect": "Ca vacancy", "charge": 0}, "method": {"name": "r²SCAN supercell, relaxed in a fixed cell", "program": "dft", "known_error": "In 25 pure metals the vacancy's energy was 0.3 eV from the measured one on average and up to 1.1 eV off, and five vacancies other than O's in compounds with a gap were 0.2 to 1.1 eV too low; no alloy or metallic compound was checked, and of magnetic compounds only two oxides, whose O vacancies were 0.3 and 0.9 eV too high."}, "notes": ["Only the neutral defect was calculated, though in a crystal with a gap a charged one may cost less.", "An element's sites are numbered in the order in which the structure lists them.", "The remaining notes are on the crystal's structure and ground state.", "A real form can lie above another if it is made at high pressure or temperature. DFT can also misrank two forms, as r²SCAN puts rutile above anatase, and hcp Co above bcc.", "The gap in r²SCAN is typically 20 to 30% too narrow, by our tests."], "values": {"formation_energy_with_its_atom_put_in_its_element_eV": null, "element_as": null, "change_of_net_moment_muB": null}, "structure": {"cell": {"a": 7.599, "b": 7.675, "c": 7.668}, "sites": [["Ca", "4c", 0, 0.0097, 0.25], ["Ca", "4c", 0, 0.5148, 0.25], ["Ti", "8d", 0.25, 0.25, 0], ["O", "8e", 0.2052, 0, 0], ["O", "8f", 0, 0.2919, 0.0438], ["O", "8g", 0.2048, 0.745, 0.25]], "relaxed_in": "r²SCAN", "starting_structure": "a calculated one from the Materials Project"}, "ground_state": {"method": "r²SCAN", "program": "dft", "energy_above_hull_meV_per_atom": 12, "magnetic_order": "none"}, "notes_on_the_results": {"notes": ["Its energy isn't settled. The crystal itself has a lower form, into which the defect lets it relax. With the atom put back, the supercell of 80 atoms relaxes to 10 meV per atom under the crystal, or 0.83 eV in all. There O has moved furthest, by 0.35 Å, and to within 0.1 Å the space group is P2_1/m. In a supercell of 80 atoms that repeats every 10.8 Å, the calculation gave 9.79 eV for the vacancy on Ca2, against fcc Ca (space group Fm-3m). The vacancy is set against the supercell relaxed without it, which lies 0.83 eV under the undistorted crystal. A lone vacancy's energy in this crystal may be very different, so nothing here counts as a value. A learned potential (PET-OMat) finds the crystal itself ready to distort, as DFT does, so DFT started from the undistorted crystal. There was no general search for other minima, and one may be lower. Eight further starting structures for DFT had a new bond between two of the vacancy's anions. One of those gave the lowest form. Its lead over the other forms may include the crystal's own gain.", "The remaining notes are on the crystal's structure and ground state.", "The crystal lies 12 meV per atom above another structure of this formula, a measured one (COD 1567488) in space group Pnma."]}, "run_times": {"this_property": ["The learned potential PET-OMat, relaxations of a supercell with a vacancy (79 atoms, 2 defect positions): 93 s on 16 vCPUs (AMD EPYC).", "r²SCAN relaxation in a fixed cell, 13 runs (2×2×2 k-mesh): from 35 s (79 atoms, 8 steps) to 1.8 min (79 atoms, 10 steps) on 16 vCPUs (Intel Xeon), summing to 16 min.", "r²SCAN single point, 26 runs: from 23 s to 71 s (both of those: 79 atoms, 2×2×2 k-mesh, spin-polarised) on 16 vCPUs, summing to 20 min.", "r²SCAN single point, 2 runs (20 atoms): 5 s (32 k-points) and 6 s (64 k-points) on 4 vCPUs (AMD EPYC).", "Together these used 9.8 vCPU-hours.", "Its runs, timed or not, include those on the perfect crystal, but not any shared ones behind its element's energy."]}}